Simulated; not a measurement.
{"formula": "Ba3In2P4", "space_group": "C2/c", "property": "infrared spectrum", "method": {"name": "r²SCAN+rVV10, from the harmonic vibrations at Γ and the Born charges, with the response to a field in r²SCAN", "program": "dft", "known_error": "In our tests of r²SCAN on 200 measured infrared and Raman lines of 41 crystals, half of the frequencies were within 1.6% and nine in ten within 7%, soft ones worst, but no intensity was compared with a measurement."}, "notes": ["By symmetry, the optical modes are 13Ag + 14Bg, seen in Raman spectra alone; and 12Au + 12Bu, seen in infrared spectra alone.", "Only a few kinds of bond are examined in naming a mode's motion, so it may also stretch others.", "The lines are at their harmonic, transverse frequencies. Stability away from Γ wasn't calculated. Intensities are areas, averaged over directions and for a mole of the formula as it's written. A relative one has the largest as 100, and is null where symmetry forbids the line. Brackets give the direction of the field that is absorbed. Only the main shares of the kinetic energy are given.", "The remaining notes are on the crystal's structure and ground state.", "The gap in r²SCAN+rVV10 is typically 20 to 30% too narrow, by our tests."], "caution": "The crystal's structure or ground state is in some doubt; see the notes after the results.", "structure": {"cell": {"a": 14.012, "b": 10.871, "c": 7.07, "beta": 90.14}, "sites": [["Ba", "4e", 0, 0.0989, 0.25], ["Ba", "8f", 0.1225, 0.3705, 0.5438], ["In", "8f", 0.2037, 0.1224, 0.9158], ["P", "8f", 0.1162, 0.3253, 0.027], ["P", "8f", 0.1581, 0.0854, 0.568]], "relaxed_in": "r²SCAN+rVV10", "starting_structure": "a calculated one from the Materials Project"}, "values": {"infrared_active_lines": 24, "strongest_line_cm-1": 226, "its_intensity_km_per_mol": 1208, "total_intensity_km_per_mol": 4788, "highest_polar_longitudinal_frequency_cm-1": 331, "lines": [{"frequency_cm-1": 44, "symmetry": "Ag", "relative_intensity": null, "raman_active": true, "kinetic_energy": "Ba 97%"}, {"frequency_cm-1": 52, "symmetry": "Bu (⊥ b)", "relative_intensity": 6, "raman_active": false, "kinetic_energy": "Ba 70%, In 21%"}, {"frequency_cm-1": 53, "symmetry": "Au (∥ b)", "relative_intensity": 0, "raman_active": false, "kinetic_energy": "Ba 95%"}, {"frequency_cm-1": 59, "symmetry": "Bg", "relative_intensity": null, "raman_active": true, "kinetic_energy": "Ba 96%"}, {"frequency_cm-1": 61, "symmetry": "Ag", "relative_intensity": null, "raman_active": true, "kinetic_energy": "Ba 68%, In 23%"}, {"frequency_cm-1": 67, "symmetry": "Bu (⊥ b)", "relative_intensity": 0, "raman_active": false, "kinetic_energy": "Ba 77%, In 17%"}, {"frequency_cm-1": 71, "symmetry": "Bg", "relative_intensity": null, "raman_active": true, "kinetic_energy": "Ba 90%"}, {"frequency_cm-1": 72, "symmetry": "Au (∥ b)", "relative_intensity": 0, "raman_active": false, "kinetic_energy": "Ba 86%"}, {"frequency_cm-1": 76, "symmetry": "Ag", "relative_intensity": null, "raman_active": true, "kinetic_energy": "In 73%"}, {"frequency_cm-1": 76, "symmetry": "Bu (⊥ b)", "relative_intensity": 1, "raman_active": false, "kinetic_energy": "Ba 73%, In 24%"}, {"frequency_cm-1": 76, "symmetry": "Au (∥ b)", "relative_intensity": 0, "raman_active": false, "kinetic_energy": "Ba 52%, In 42%"}, {"frequency_cm-1": 78, "symmetry": "Bg", "relative_intensity": null, "raman_active": true, "kinetic_energy": "Ba 62%, In 28%"}, {"frequency_cm-1": 82, "symmetry": "Bg", "relative_intensity": null, "raman_active": true, "kinetic_energy": "Ba 83%"}, {"frequency_cm-1": 83, "symmetry": "Au (∥ b)", "relative_intensity": 0, "raman_active": false, "kinetic_energy": "In 54%, Ba 35%"}, {"frequency_cm-1": 89, "symmetry": "Ag", "relative_intensity": null, "raman_active": true, "kinetic_energy": "Ba 82%"}, {"frequency_cm-1": 89, "symmetry": "Bg", "relative_intensity": null, "raman_active": true, "kinetic_energy": "Ba 74%, In 20%"}, {"frequency_cm-1": 95, "symmetry": "Bu (⊥ b)", "relative_intensity": 4, "raman_active": false, "kinetic_energy": "Ba 54%, In 39%"}, {"frequency_cm-1": 97, "symmetry": "Ag", "relative_intensity": null, "raman_active": true, "kinetic_energy": "Ba 84%"}, {"frequency_cm-1": 101, "symmetry": "Ag", "relative_intensity": null, "raman_active": true, "kinetic_energy": "In 58%, Ba 32%"}, {"frequency_cm-1": 102, "symmetry": "Bg", "relative_intensity": null, "raman_active": true, "kinetic_energy": "In 66%, Ba 24%"}, {"frequency_cm-1": 112, "symmetry": "Au (∥ b)", "relative_intensity": 0, "raman_active": false, "kinetic_energy": "In 61%, Ba 28%"}, {"frequency_cm-1": 113, "symmetry": "Bu (⊥ b)", "relative_intensity": 14, "raman_active": false, "kinetic_energy": "Ba 47%, In 41%"}, {"frequency_cm-1": 119, "symmetry": "Au (∥ b)", "relative_intensity": 12, "raman_active": false, "kinetic_energy": "Ba 42%, In 42%, P 17%"}, {"frequency_cm-1": 123, "symmetry": "Bu (⊥ b)", "relative_intensity": 3, "raman_active": false, "kinetic_energy": "Ba 60%, In 31%"}, {"frequency_cm-1": 123, "symmetry": "Bg", "relative_intensity": null, "raman_active": true, "kinetic_energy": "In 61%, Ba 20%, P 19%"}, {"frequency_cm-1": 131, "symmetry": "Ag", "relative_intensity": null, "raman_active": true, "kinetic_energy": "In 72%, P 16%"}, {"frequency_cm-1": 132, "symmetry": "Bg", "relative_intensity": null, "raman_active": true, "kinetic_energy": "In 62%, Ba 31%"}, {"frequency_cm-1": 143, "symmetry": "Bg", "relative_intensity": null, "raman_active": true, "kinetic_energy": "P 84%"}, {"frequency_cm-1": 151, "symmetry": "Ag", "relative_intensity": null, "raman_active": true, "kinetic_energy": "P 92%"}, {"frequency_cm-1": 153, "symmetry": "Bu (⊥ b)", "relative_intensity": 38, "raman_active": false, "kinetic_energy": "P 88%"}, {"frequency_cm-1": 164, "symmetry": "Au (∥ b)", "relative_intensity": 0, "raman_active": false, "kinetic_energy": "P 81%, In 17%"}, {"frequency_cm-1": 192, "symmetry": "Bu (⊥ b)", "relative_intensity": 48, "raman_active": false, "kinetic_energy": "P 91%"}, {"frequency_cm-1": 196, "symmetry": "Au (∥ b)", "relative_intensity": 18, "raman_active": false, "kinetic_energy": "P 94%"}, {"frequency_cm-1": 197, "symmetry": "Ag", "relative_intensity": null, "raman_active": true, "kinetic_energy": "P 88%"}, {"frequency_cm-1": 200, "symmetry": "Bg", "relative_intensity": null, "raman_active": true, "kinetic_energy": "P 91%"}, {"frequency_cm-1": 226, "symmetry": "Au (∥ b)", "relative_intensity": 100, "raman_active": false, "kinetic_energy": "P 82%, In 17%", "motion": "stretches In–P"}, {"frequency_cm-1": 232, "symmetry": "Bg", "relative_intensity": null, "raman_active": true, "kinetic_energy": "P 89%", "motion": "stretches In–P"}, {"frequency_cm-1": 234, "symmetry": "Bu (⊥ b)", "relative_intensity": 20, "raman_active": false, "kinetic_energy": "P 80%, In 20%", "motion": "stretches In–P"}, {"frequency_cm-1": 238, "symmetry": "Ag", "relative_intensity": null, "raman_active": true, "kinetic_energy": "P 90%", "motion": "stretches In–P"}, {"frequency_cm-1": 246, "symmetry": "Bu (⊥ b)", "relative_intensity": 74, "raman_active": false, "kinetic_energy": "P 78%, In 21%", "motion": "stretches In–P"}, {"frequency_cm-1": 254, "symmetry": "Au (∥ b)", "relative_intensity": 3, "raman_active": false, "kinetic_energy": "P 85%", "motion": "stretches In–P"}, {"frequency_cm-1": 258, "symmetry": "Bg", "relative_intensity": null, "raman_active": true, "kinetic_energy": "P 85%", "motion": "stretches In–P"}, {"frequency_cm-1": 262, "symmetry": "Ag", "relative_intensity": null, "raman_active": true, "kinetic_energy": "P 90%", "motion": "stretches In–P"}, {"frequency_cm-1": 266, "symmetry": "Bu (⊥ b)", "relative_intensity": 6, "raman_active": false, "kinetic_energy": "P 96%", "motion": "stretches In–P"}, {"frequency_cm-1": 280, "symmetry": "Bg", "relative_intensity": null, "raman_active": true, "kinetic_energy": "P 95%", "motion": "stretches In–P"}, {"frequency_cm-1": 281, "symmetry": "Au (∥ b)", "relative_intensity": 7, "raman_active": false, "kinetic_energy": "P 91%", "motion": "stretches In–P"}, {"frequency_cm-1": 283, "symmetry": "Ag", "relative_intensity": null, "raman_active": true, "kinetic_energy": "P 93%", "motion": "stretches In–P"}, {"frequency_cm-1": 301, "symmetry": "Bu (⊥ b)", "relative_intensity": 28, "raman_active": false, "kinetic_energy": "P 91%", "motion": "stretches In–P"}, {"frequency_cm-1": 306, "symmetry": "Ag", "relative_intensity": null, "raman_active": true, "kinetic_energy": "P 92%", "motion": "stretches In–P"}, {"frequency_cm-1": 320, "symmetry": "Au (∥ b)", "relative_intensity": 12, "raman_active": false, "kinetic_energy": "P 96%", "motion": "stretches In–P"}, {"frequency_cm-1": 322, "symmetry": "Bg", "relative_intensity": null, "raman_active": true, "kinetic_energy": "P 93%", "motion": "stretches In–P"}]}, "ground_state": {"method": "r²SCAN+rVV10", "program": "dft", "energy_above_hull_meV_per_atom": 0, "magnetic_order": "none"}, "notes_on_the_results": {"notes": ["The Born charges, as means over directions and each element's atoms, are 2.75 for Ba, 2.32 for In and −3.22 for P. A line's dipole needn't follow from the mean Born charges, since their principal values run from 2.00 to 3.70 for Ba and from 1.64 to 2.97 for In.", "The remaining notes are on the crystal's structure and ground state.", "Learned potentials relaxed some other structures of this formula and put them higher, and DFT didn't calculate them, so one may still be lower."]}, "run_times": {"this_property": ["r²SCAN+rVV10 finite-difference Γ-point phonons with their ground state (18 atoms, 48 k-points): 4.1 min on 16 vCPUs (AMD EPYC).", "r²SCAN DFPT permittivity and Born charges with their ground state (18 atoms, 48 k-points, further k-points of its own for the field's response): 3.0 min on 16 vCPUs (AMD EPYC).", "Together these used 1.9 vCPU-hours."]}}